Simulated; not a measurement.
{"formula": "Li2CuSn", "space_group": "F-43m", "property": "orbital make-up of the electronic states", "method": {"name": "r²SCAN, with Löwdin's projections of the states", "program": "our DFT code", "known_error": "In our tests on 61 crystals, our DFT code and VASP agreed within 0.05 eV on a centre and 1 point on a share nine times in ten, but another choice of orbitals often changes a share by 10 to 60% of itself, and typically moves a centre by 0.1 eV, or by 0.3 for an early metal's d and 0.7 for a metal's p."}, "notes": ["Our DFT code projects the states on free atoms' orbitals, made orthogonal by Löwdin's method, and our own script averages over energy, so counts and shares are approximate.", "A shell's centre is the mean energy of the middle 80% of its filled states, over all its element's atoms, and its marks are the means around their 10% and 90% points. Its count includes its share of the bonds, so a formally empty shell has one too.", "Energies are from the Fermi level, and states are counted down to −12 eV, or −17 for Sn 5s and Sn 5p. A shell may have gaps between its marks, so its centre is a mean and needn't be a level. Weight in a distant band can pull a mark far out, and the centre too.", "Densities of states are of both spins, and are converged to about 5%, except beside narrow peaks and in dips. Those at the Fermi level are averaged over about 0.1 eV, so beside a steep edge they take in its tail.", "The rest of the states lies in shells that aren't named, such as most elements' outer s, or in no orbital, as between the atoms. Most metals' empty p shells aren't projected on, so their neighbours' counts and shares take in part of that weight.", "These states are calculated without spin–orbit coupling, which would split Sn 5p."], "values": {"filled_shells": {"Cu 3d": {"electrons_per_atom": 9.8, "centre_eV": -3.0, "lower_mark_eV": -3.5, "upper_mark_eV": -2.3}, "Sn 5s": {"electrons_per_atom": 1.5, "centre_eV": -7.58, "lower_mark_eV": -8.8, "upper_mark_eV": -3.0}, "Sn 5p": {"electrons_per_atom": 3.8, "centre_eV": -2.43, "lower_mark_eV": -4.5, "upper_mark_eV": -0.5}}, "states_at_the_fermi_level_per_eV_per_atom": 0.25, "mean_states_per_eV_per_atom_in_ranges_from_the_fermi_level": {"−1.5 to 0 eV": 0.34, "−0.3 to 0 eV": 0.27, "0 to 0.3 eV": 0.24, "0 to 1.5 eV": 0.15}, "shares_at_the_fermi_level_percent": {"Sn 5p": 68, "Cu 3d": 12, "Sn 5s": 3, "the rest": 18}, "states_at_the_fermi_level_per_eV_per_atom_of_its_element": {"Cu 3d": 0.12, "Sn 5s": 0.026, "Sn 5p": 0.69}}, "structure": {"cell": {"a": 6.257}, "sites": [["Li", "4a", 0, 0, 0], ["Li", "4c", 0.25, 0.25, 0.25], ["Cu", "4b", 0.5, 0.5, 0.5], ["Sn", "4d", 0.75, 0.75, 0.75]], "relaxed_in": "r²SCAN", "starting_structure": "a measured one from the Crystallography Open Database"}, "ground_state": {"method": "r²SCAN", "program": "our DFT code", "energy_above_hull_meV_per_atom": 0, "magnetic_order": "none"}, "notes_on_the_results": {"notes": ["Within 1.5 eV of the Fermi level the density of states, per eV and atom and averaged over about 0.1 eV, is highest (0.44) at the lower end of that range. Within 1.5 eV of the Fermi level it is lowest (0.061) at the upper end of that range."]}, "run_times": {"this_property": ["Our DFT code, r²SCAN single point with density of states (4 atoms, 10×10×10 k-mesh, 18×18×18 k-mesh for the density of states): 13 s on 4 vCPUs (AMD EPYC)."]}}